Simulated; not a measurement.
{"formula": "Rb8O3Br2", "space_group": "P6_3mc", "property": "orbital make-up of the electronic states", "method": {"name": "r²SCAN+rVV10, with Löwdin's projections of the states", "program": "our DFT code", "known_error": "In our tests on 61 crystals, our DFT code and VASP agreed within 0.05 eV on a centre and 1 point on a share nine times in ten, but another choice of orbitals often changes a share by 10 to 60% of itself, and typically moves a centre by 0.1 eV, or by 0.3 for an early metal's d and 0.7 for a metal's p."}, "notes": ["Our DFT code projects the states on free atoms' orbitals, made orthogonal by Löwdin's method, and our own script averages over energy, so counts and shares are approximate.", "A shell's centre is the mean energy of the middle 80% of its filled states, over all its element's atoms, and its marks are the means around their 10% and 90% points. Its count includes its share of the bonds, so a formally empty shell has one too.", "What a shell has below the lowest energy that is counted, as in the 2s bands of N, O and F, is left out, so its count can be short.", "Energies are from the valence-band top, and states are counted down to −12 eV, or −17 for Rb 4p. A shell may have gaps between its marks, so its centre is a mean and needn't be a level. Weight in a distant band can pull a mark far out, and the centre too.", "The shares of the highest filled and the lowest empty state are means over any states that are degenerate with them. Those within 0.3 eV can differ, since a flatter band nearby can outweigh that state.", "These states are calculated without spin–orbit coupling, which would split Br 4p and Rb 4p."], "caution": "Some of these results are doubtful; see the notes after them.", "values": {"filled_shells": {"Rb 4p": {"electrons_per_atom": 6.0, "centre_eV": -11.16, "lower_mark_eV": -11.7, "upper_mark_eV": -10.7}, "O 2p": {"electrons_per_atom": 5.4, "centre_eV": -0.24, "lower_mark_eV": -0.5, "upper_mark_eV": -0.1}, "Br 4p": {"electrons_per_atom": 5.8, "centre_eV": -3.42, "lower_mark_eV": -3.7, "upper_mark_eV": -3.2}}, "shares_within_0.3_eV_of_the_valence_band_top_percent": {"O 2p": 90, "the rest": 9}, "shares_within_0.3_eV_of_the_conduction_band_bottom_percent": {"O 2p": 4, "Br 4p": 1, "the rest": 95}, "shares_of_the_highest_filled_state_percent": {"O 2p": 93, "the rest": 7}, "shares_of_the_lowest_empty_state_percent": {"O 2p": 1, "the rest": 99}}, "structure": {"cell": {"a": 8.493, "c": 15.653}, "sites": [["Rb", "2a", 0, 0, 0], ["Rb", "2b", "1/3", "2/3", 0.1825], ["Rb", "6c", 0.1537, 0.8463, 0.6777], ["Rb", "6c", 0.4731, 0.5269, 0.997], ["O", "6c", 0.1637, 0.8363, 0.0922], ["Br", "2b", "1/3", "2/3", 0.3952], ["Br", "2b", "1/3", "2/3", 0.8187]], "relaxed_in": "r²SCAN+rVV10", "starting_structure": "a calculated one from the Alexandria database"}, "ground_state": {"method": "r²SCAN+rVV10", "program": "our DFT code", "energy_above_hull_meV_per_atom": 86, "magnetic_order": "none"}, "notes_on_the_results": {"notes": ["The highest energy at which Rb 4p holds most of the states is −10.61 eV, and the next band begins 6.90 eV above that.", "The rest of the states lies in shells that aren't named, such as most elements' outer s, or in no orbital, as between the atoms. At the conduction-band bottom it is so large that the named shells are a poor description. Most metals' empty p shells aren't projected on, so their neighbours' counts and shares take in part of that weight.", "The remaining notes are on the crystal's structure and ground state.", "At its size, the gap in r²SCAN+rVV10 is typically 20 to 40% too narrow, by our tests, and can be under half the real one."]}, "run_times": {"this_property": ["Our DFT code, r²SCAN+rVV10 single point with density of states (26 atoms, 48 k-points, 256-point k-mesh for the density of states): 1.9 min on 16 vCPUs (Intel Xeon)."]}}